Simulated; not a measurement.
{"formula": "Sr2VMoO6", "space_group": "I4/mmm", "property": "band gap and magnetic moments under pressure", "method": {"name": "r²SCAN+U (U = 1 eV on V and 2.7 eV on Mo), from cells of slightly less and more volume with the shape and atoms relaxed, at 0 K", "program": "our DFT code", "known_error": "In our tests of r²SCAN on nine mostly stiff crystals without moments, the gap's dE/d ln V was on average 1.0 eV from the measured one and its dE/dP 7 meV per GPa, though a soft crystal's error per GPa can be many times that, and those tests say nothing of a magnet's slopes."}, "notes": ["The remaining notes are on the crystal's structure and ground state.", "In r²SCAN+U, our DFT code puts Mo₂O₃, of which our lists have no measured sample, 0.2 eV per Mo below a mixture of Mo and MoO₂, with the metal at its fitted energy. VASP, whose U acts on other orbitals, puts it 0.1 eV above. So the energy of a reaction in which trivalent Mo changes its valence is unsure by a few tenths of an eV per Mo, which can bear on the energy above the hull.", "The gap in r²SCAN+U may be too narrow, but a U on Mo or W can also open a gap in a crystal that is really a metal.", "r²SCAN+U can choose the wrong magnetic order, or give one to a crystal that really has none."], "caution": "Some of these results are doubtful; see the notes after them.", "structure": {"cell": {"a": 7.856, "c": 7.924}, "sites": [["Sr", "8f", 0.25, 0.25, 0.25], ["V", "4c", 0, 0.5, 0], ["Mo", "2a", 0, 0, 0], ["Mo", "2b", 0, 0, 0.5], ["O", "4d", 0, 0.5, 0.25], ["O", "4e", 0, 0, 0.2436], ["O", "8i", 0.2443, 0, 0], ["O", "8j", 0.2479, 0.5, 0]], "relaxed_in": "r²SCAN+U (U = 1 eV on V and 2.7 eV on Mo)", "starting_structure": "a calculated one from the Materials Project"}, "values": {"gap_slope_with_pressure_meV_per_GPa": -32.4, "gap_slope_with_log_volume_eV": 5.38, "least_direct_gap_slope_with_log_volume_eV": null, "log_moment_slope_with_log_volume": 0.23, "hydrostatic_bulk_modulus_GPa": 166}, "ground_state": {"method": "r²SCAN+U", "program": "our DFT code", "energy_above_hull_meV_per_atom": 23, "band_gap_eV": 0.29, "magnetic_order": "antiferromagnetic"}, "notes_on_the_results": {"notes": ["With 1% less and more volume (steps of 0.01 in ln V), and the shape and atoms relaxed, in the same magnetic order, the pressure changes by +1.69 and −1.63 GPa, which is a bulk modulus of 166 GPa. Each 1% of volume changes a by 0.35% and c by 0.31%.", "The r²SCAN+U gap changes by −55 meV when squeezed and by +53 meV when stretched, so dE/d ln V is 5.38 eV and dE/dP is −32.4 meV per GPa.", "The least direct gap changes by −72 meV when squeezed and by +62 meV when stretched. Those make no single slope. The squeezed side alone gives a dE/d ln V of 7.21 eV and the stretched side 6.20, and neither counts as a result.", "The integral of the spin density's size, which is 0.30 μB per atom, changes by −0.22% when squeezed and by +0.24% when stretched, so d ln m/d ln V is 0.23.", "Its elastic constants didn't settle whether the structure is mechanically stable, and these results are for it with its symmetry kept.", "The remaining notes are on the crystal's structure and ground state.", "Another structure of this formula, one built by analogy with a form of Sr₂MnMoO₆, in space group I4/m, lies 15 meV per atom below the crystal.", "The lowest calculated mixture of competing phases rests on the fitted energy of Mo, with which that metal's compounds are usually off by 0.1 eV for each of its atoms, and seldom by over 0.3. Alloys and other metal-rich compounds of Mo are left out in r²SCAN+U, and one of them might lower the mixture."]}, "run_times": {"this_property": ["Our DFT code, r²SCAN+U relaxation in a fixed cell, 5 runs (40 atoms, 5×5×5 k-mesh, spin-polarised): from 50 s (4 steps) to 96 s (5 steps) on 16 vCPUs, summing to 5.7 min.", "Our DFT code, r²SCAN+U single point with band energies, 3 runs (40 atoms, 5×5×5 k-mesh, bands at 54 k-points, spin-polarised): 75 to 87 s each on 16 vCPUs (Intel Xeon), summing to 4.0 min.", "Together these used 2.6 vCPU-hours."]}}